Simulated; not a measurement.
{"formula": "CsAuSe", "space_group": "Cmcm", "property": "electronic permittivity and Born charges", "method": {"name": "HSE06 perturbation theory, with the ions held, on the structure from r²SCAN+rVV10", "program": "dft", "known_error": "In our tests of HSE06 on 19 crystals without moments, the electronic permittivity was typically 2% from the measured one, and at worst 35% too low."}, "notes": ["The indices and the reflectance, at normal incidence, hold well below the gap and above the vibrations, and the polarisability is by Clausius and Mossotti's relation. A single permittivity is a mean over directions, and the single index and the reflectance follow from the mean electronic permittivity. The principal indices are listed lowest first, and the birefringence is their spread.", "Tensors have x along a and y in the plane of a and b, and a Born tensor is that of the atom at its site's listed position, with a row for each direction of the field.", "The structure's stability wasn't tested in HSE06.", "The values leave out spin–orbit coupling.", "The remaining notes are on the crystal's structure and ground state.", "The gap in r²SCAN+rVV10 is typically 20 to 30% too narrow, by our tests.", "With spin–orbit coupling a gap in r²SCAN+rVV10 is usually too narrow, so it needn't be nearer the real one than the gap without."], "caution": "The crystal's structure or ground state is in some doubt; see the notes after the results.", "values": {"electronic_permittivity": 4.33, "refractive_index": 2.08, "principal_refractive_indices": [1.859, 2.074, 2.288], "birefringence": 0.429, "reflectance_below_the_gap": 0.123, "electronic_polarisability_Å3_per_formula_unit": 13.1, "electronic_permittivity_tensor": [[3.46, 0, 0], [0, 4.3, 0], [0, 0, 5.24]], "born_charges_e": [{"site": "Cs", "mean": 1.35, "tensor": [[1.43, 0, 0], [0, 1.39, 0], [0, 0, 1.22]]}, {"site": "Au", "mean": 0.13, "tensor": [[-0.52, 0, 0], [0, 0.24, -0.72], [0, -1.15, 0.67]]}, {"site": "Se", "mean": -1.47, "tensor": [[-0.9, 0, 0], [0, -1.63, 0], [0, 0, -1.89]]}]}, "structure": {"cell": {"a": 7.095, "b": 8.64, "c": 6.821}, "sites": [["Cs", "4c", 0, 0.3722, 0.25], ["Au", "4a", 0, 0, 0], ["Se", "4c", 0, 0.799, 0.25]], "relaxed_in": "r²SCAN+rVV10", "starting_structure": "a measured one from the Crystallography Open Database"}, "ground_state": {"method": "r²SCAN+rVV10", "program": "dft", "energy_above_hull_meV_per_atom": 0, "magnetic_order": "none"}, "notes_on_the_results": {"notes": ["The remaining notes are on the crystal's structure and ground state.", "Learned potentials relaxed some other structures of this formula and put them higher, and DFT didn't calculate them, so one may still be lower."]}, "run_times": {"this_property": ["HSE06 single point (6 atoms, 36 k-points): 12 s on 16 vCPUs (AMD EPYC).", "HSE06 DFPT permittivity and Born charges with their ground state (6 atoms, 36 k-points, further k-points of its own for the field's response): 46 s on 16 vCPUs (AMD EPYC).", "Together these used 15 vCPU-minutes."]}}